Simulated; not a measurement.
{"formula": "Ti6AuGa", "space_group": "Pm-3", "property": "surface energy and work function", "of": {"face": "(1 1 1)", "terminations": ["Au, with 3 Ti at 0.74 Å beneath it as cut", "3 Ti, with Ga at 0.73 Å beneath it as cut"]}, "method": {"name": "r²SCAN on a slab", "program": "dft", "known_error": "In our r²SCAN tests on four faces of Fe and Ni, work functions were 0.25 to 1.0 eV too low, and Fe's mean surface energy matched measurement; other magnets' are untested."}, "notes": ["The slab was started in the crystal's magnetic order, and no other was tried at the face.", "The surface stress is rough: in our test on one face of a metal, it went from 0.8 to 1.9 N/m with the mesh and the thickness.", "The moments are sizes, for each element's outermost atoms, however deep those lie. Each is within a sphere whose radius is about 0.4 of its atom's shortest bond, so a change in that bond at the face changes the value by that alone.", "The cut breaks 33.6 Ti–Ti (2.54 to 3.11 Å), 13.5 Ti–Au (2.83 Å) and 13.5 Ti–Ga (2.84 Å) bonds per nm², for the two new faces together.", "The slab's two sides differ, so its energy and stress are their means, and any pair of numbers is in the order of the terminations.", "The slab is bare and stoichiometric. A learned potential (PET-OMat) chose its cut and starting positions, from which r²SCAN relaxed it, with its middle held. A reconstruction may have been missed, and no other thickness was tried.", "The values leave out spin–orbit coupling."], "caution": "Some of these results are doubtful; see the notes after them.", "values": {"mean_surface_energy_J_per_m2": 2.1, "work_function_eV": [3.72, 3.39], "mean_tensile_surface_stress_averaged_over_directions_N_per_m": 1.4, "outer_atoms_move_out_from_slab_middle_A": [{"Au": -0.2}, {"Ti": -0.08}], "moment_within_spheres_of_topmost_atoms_μB": [{"Ti": 1.08}, {"Ti": 1.11}], "their_moment_within_spheres_in_the_crystal_μB": [{"Ti": {"least": 0, "greatest": 0.36}}, {"Ti": {"least": 0, "greatest": 0.36}}]}, "structure": {"cell": {"a": 5.074}, "sites": [["Ti", "6f", 0.2486, 0, 0.5], ["Au", "1a", 0, 0, 0], ["Ga", "1b", 0.5, 0.5, 0.5]], "relaxed_in": "r²SCAN", "starting_structure": "a calculated one from the Open Quantum Materials Database", "slab": {"atoms": 64, "thickness_A": 11.7, "surface_cell": {"a": 7.18, "b": 12.42, "gamma": 89.9}}}, "ground_state": {"method": "r²SCAN", "program": "dft", "energy_above_hull_meV_per_atom": 0, "magnetic_order": "antiferromagnetic", "kind_of_order_is_decided_in_this_method": false}, "notes_on_the_results": {"notes": ["Those differ slightly, which adds to the error of any difference between the runs, and can by itself fail a check.", "Another cut of this face gives 2.09 J/m².", "The remaining notes are on the crystal's structure and ground state.", "The magnetic order is undecided, since the lowest states are too close to rank with confidence. DFT often gives a metal weak moments that the real one lacks, so this one's may not be real."]}, "run_times": {"this_property": ["The learned potential PET-OMat, first guess at the structure, which DFT may not use (16 atoms): 10 s on 4 vCPUs (AMD EPYC).", "The learned potential PET-OMat, screening and relaxations of candidate slabs, 4 runs (at most 96 atoms): from 25 s to 79 s (both of those: 1 face) on 16 vCPUs, summing to 3.6 min.", "r²SCAN relaxation in a fixed cell, 3 runs (spin-polarised, cell with vacuum): from 9.7 min (48 atoms, 36 k-points, 6 steps) to 22 min (64 atoms, 24 k-points, 7 steps) on 16 vCPUs, summing to 46 min.", "r²SCAN relaxation in a fixed cell (64 atoms, 18 k-points, spin-polarised, cell with vacuum, 8 steps): 40 s on one H100 GPU.", "r²SCAN single point, 3 runs (spin-polarised, cell with vacuum): from 5.9 min (48 atoms, 64 k-points) to 15 min (64 atoms, 44 k-points) on 16 vCPUs (Intel Xeon), summing to 28 min.", "r²SCAN single point (16 atoms, 832 k-points, spin-polarised): 2.9 min on 4 vCPUs (Intel Xeon).", "r²SCAN single point, 5 runs (spin-polarised): from 6 s (16 atoms, 880 k-points) to 26 s (64 atoms, 40 k-points, cell with vacuum) on one H100 GPU, summing to 62 s.", "r²SCAN relaxation in a fixed cell, unfinished (96 atoms, 16 k-points, spin-polarised, cell with vacuum): 5.0 h on 32 vCPUs (Intel Xeon).", "r²SCAN relaxation in a fixed cell, with its SCF unconverged (32 atoms, 48 k-points, spin-polarised, cell with vacuum): 70 s on one H100 GPU.", "r²SCAN relaxation in a fixed cell (32 atoms, 48 k-points, spin-polarised, cell with vacuum, 6 steps): 1.9 h on 32 vCPUs (Intel Xeon).", "Together these used 241 vCPU-hours and 2.9 min of an H100.", "These runs were for 6 cuts of its faces together."]}}